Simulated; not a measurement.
{"formula": "K4La3PrS8", "space_group": "R-3m", "property": "refractive index and optical absorption", "method": {"name": "r²SCAN+rVV10 by independent particles, moved to HSE06's gap, without excitons, local fields, phonons or spin–orbit coupling", "program": "our DFT code", "known_error": "We have no test with 4f electrons held in the core, and in our tests on 54 other crystals with direct gaps over 1.2 eV, it missed the refractive index measured below the gap by 3% on average."}, "notes": ["The 4f electrons of Pr are held in the core, so every transition from or to them is missing, and the real crystal can absorb light below these onsets. r²SCAN+rVV10 misplaces the f levels of La, so the transitions from or to them are unreliable.", "The onsets share the error of HSE06's gap. In our tests on six semiconductors with 4f electrons in the core, HSE06's gap was narrower than the measured one, mostly an edge of absorption, by 0.35 eV on average and by up to 0.6.", "The remaining notes are on the crystal's structure and ground state.", "Pr is calculated as trivalent, with its 4f electrons held in the core, so their moment and levels are left out. Its PAW file is pslibrary's, regenerated with an added f projector that was set by agreement with VASP.", "The gap in r²SCAN+rVV10 is usually too narrow, but the 4f levels that are left out, above all Pr's and Tb's, can really lie inside a wide gap, and make the real one narrower still."], "structure": {"cell": {"a": 8.511, "c": 21.794}, "sites": [["K", "3a", 0, 0, 0], ["K", "9e", 0.5, 0, 0], ["La", "9d", 0.5, 0, 0.5], ["Pr", "3b", 0, 0, 0.5], ["S", "6c", 0, 0, 0.2374], ["S", "18h", 0.1657, 0.8343, 0.5707]], "relaxed_in": "r²SCAN+rVV10", "starting_structure": "a calculated one from the Alexandria database"}, "values": {"refractive_index_at_long_wavelengths": 2.15, "electronic_permittivity": 4.61, "refractive_index_at_589_nm": 2.25, "refractive_index_at_589_nm_by_polarisation": {"across c": 2.3, "along c": 2.15}, "birefringence_at_long_wavelengths": 0.118, "birefringence_at_589_nm": 0.146, "abbe_number": 14, "onset_of_direct_absorption_at_1_per_μm_eV": 3.65, "onset_above_band_gap_eV": 0.27, "onset_of_direct_absorption_at_10_per_μm_eV": 3.78, "direct_absorption_at_589_nm_per_μm": 0, "efficiency_of_an_ideal_solar_cell_0.5_μm_thick_by_direct_absorption_percent": 0.8}, "ground_state": {"method": "r²SCAN+rVV10", "program": "our DFT code", "energy_above_hull_meV_per_atom": 0, "magnetic_order_without_4f_moments": "none"}, "notes_on_the_results": {"notes": ["Every transition is moved up by 0.56 eV, which makes the least direct gap 3.38 eV, as in HSE06. That is also its band gap. The calculated cell is nearly 4 copies of a smaller one, whose bands it folds together, so the least direct gap here may be an indirect gap of that smaller cell.", "The transition across r²SCAN+rVV10's least direct gap, at Γ in this cell's folded zone, is weak: its Kane energy 2|p|²/m is 0.01 eV, as a mean over polarisations (0.02 across c and 0.00 along c). That is summed over the 2 transitions within about 0.03 eV of the lowest. The first transition at that point whose mean Kane energy is 1 eV or more lies 0.29 eV higher.", "The polarisations' onsets lie close together: their spread, from where one reaches 1 per μm to where all do, is 0.05 eV.", "Up to 10 eV, the mean ε₂, smoothed by 0.1 eV, has peaks of 5.0 at 4.5 eV, 5.2 at 5.2 eV and 7.6 at 7.1 eV."]}, "run_times": {"this_property": ["Our DFT code, HSE06 single point with band energies (16 atoms, 3×3×3 k-mesh, bands at 4 k-points): 1.7 min on 16 vCPUs (AMD EPYC).", "Our DFT code, r²SCAN+rVV10 single point with independent-particle optics (16 atoms, 50 k-points, 186 bands, k·p interpolation between the k-points): 2.1 min on 4 vCPUs (Intel Xeon).", "Our DFT code, r²SCAN+rVV10 single point with independent-particle optics (16 atoms, 50 k-points, 1 k-point for the optics, 76 empty bands): 52 s on 4 vCPUs (Intel Xeon).", "Together these used 39 vCPU-minutes."]}}